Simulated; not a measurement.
{"formula": "Cs2PoI4", "space_group": "I4/mmm", "property": "spin–orbit splittings at the band edges", "method": {"name": "r²SCAN with spin–orbit coupling", "program": "dft", "known_error": "In our tests on 11 semiconductors with no atom heavier than tellurium, r²SCAN's split-off energies were typically 5% under the measured ones (in Carrier and Wei, arXiv:cond-mat/0403409), while its gaps are usually too narrow, and its spin splittings have had only one test against measurement (Sakano et al., arXiv:1205.3005)."}, "notes": ["The bands, and so the gap, were made self-consistent with spin–orbit coupling, with no atom moved.", "The crystal has an inversion, which with time reversal keeps every level twofold, so no band's spins are split.", "Coordinates of k are in the reciprocal axes of the conventional cell.", "The remaining notes are on the crystal's structure and ground state.", "Rough estimates, from structures that learned potentials relaxed, put some other structures of this formula higher, and DFT didn't calculate them.", "Nearly all the compounds of Po from which the hull is built are copies of like elements' compounds, so a missing competing phase is likelier than usual."], "caution": "The crystal's structure or ground state is in some doubt; see the notes after the results.", "structure": {"cell": {"a": 8.546, "c": 9.787}, "sites": [["Cs", "4d", 0, 0.5, 0.25], ["Po", "2a", 0, 0, 0], ["I", "8h", 0.2524, 0.2524, 0]], "relaxed_in": "r²SCAN+rVV10", "starting_structure": "a guess, made by putting other elements into another crystal's structure, with its cell estimated from like compounds, by learned potentials and a fit to DFT's volumes"}, "values": {"r²SCAN_gap_without_the_coupling_eV": 1.74, "r²SCAN_gap_with_the_coupling_eV": 1.88, "valence_top_at": "zone-boundary point k = (0.5, 0.5, 0.5)", "conduction_bottom_at": "near k = (0.5, 0, 0)", "valence_spin_splitting_meV": 0, "valence_spin_splitting_coefficient_α_eV_Å": 0, "conduction_spin_splitting_meV": 0, "conduction_spin_splitting_coefficient_α_eV_Å": 0}, "ground_state": {"method": "r²SCAN+rVV10", "program": "dft", "energy_above_hull_meV_per_atom": 47, "magnetic_order": "none"}, "notes_on_the_results": {"notes": ["Without the coupling, neither edge is a threefold level that lies clear of the other bands, so no split-off energy is given.", "The remaining notes are on the crystal's structure and ground state.", "Spin–orbit coupling narrows the gap in r²SCAN+rVV10 little, if at all. In our tests on such compounds of Pb, Bi or Po, that gap was typically 20 to 30% narrower than HSE06's, which may itself be too wide."]}, "run_times": {"this_property": ["r²SCAN single point, 2 runs (7 atoms): 8 s (3×3×3 k-mesh) and 15 s (5×5×5 k-mesh) on 4 vCPUs (Intel Xeon).", "r²SCAN single point with band energies, 2 runs (7 atoms, 3×3×3 k-mesh): 14 s (bands at 20 k-points) and 18 s (bands at 39 k-points) on 4 vCPUs (Intel Xeon).", "r²SCAN+SOC single point with band energies (7 atoms, 3×3×3 k-mesh, with a search for the band edges over many further k-points): 3.0 min on 16 vCPUs (Intel Xeon).", "Together these used 51 vCPU-minutes."]}}